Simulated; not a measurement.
{"formula": "WCo8", "space_group": "I4/mmm", "property": "magnetic moments under pressure", "method": {"name": "r²SCAN, from cells of slightly less and more volume with the shape and atoms relaxed, at 0 K", "program": "dft", "known_error": "In our tests of r²SCAN on three strongly magnetic metals, the net moment's fall with pressure was within 12% of the measured one in two of them, but three times too small in YFe₂, and in 29 crystals whose d ln m/d ln V was 1 or more, another meta-GGA found no magnetic order in half, and typically differed by a factor of two in the rest."}, "notes": ["The values leave out spin–orbit coupling.", "The remaining notes are on the crystal's structure and ground state.", "r²SCAN puts the magnetic metals Cr, Fe and Co too low in energy beside many of their compounds, so one that has been made can seem unstable, most of all where that element is among its competing phases.", "r²SCAN can give a metal moments that are too large, or that the real one lacks, and can choose the wrong order."], "values": {"log_moment_slope_with_log_volume": 0.96, "hydrostatic_bulk_modulus_GPa": 163}, "structure": {"cell": {"a": 7.55, "c": 3.564}, "sites": [["W", "2a", 0, 0, 0], ["Co", "8h", 0.3292, 0.3292, 0], ["Co", "8i", 0.3384, 0, 0]], "relaxed_in": "r²SCAN", "starting_structure": "a calculated one from the Alexandria database"}, "ground_state": {"method": "r²SCAN", "program": "dft", "energy_above_hull_meV_per_atom": 148, "magnetic_order": "ferromagnetic"}, "notes_on_the_results": {"notes": ["With 2% less and more volume (steps of 0.02 in ln V), and the shape and atoms relaxed, in the same magnetic order, the pressure changes by +2.81 and −3.69 GPa, which is a bulk modulus of 163 GPa. Each 1% of volume changes a by 0.25% and c by 0.51%.", "The integral of the spin density's size, which is 1.68 μB per atom, changes by −2.17% when squeezed and by +1.67% when stretched, so d ln m/d ln V is 0.96. The net moment changes by −0.454 and +0.260 μB per formula unit."]}, "run_times": {"this_property": ["r²SCAN relaxation in a fixed cell, 7 runs (9 atoms, 1,029 k-points, spin-polarised, 3 steps): 17 to 47 s each on 16 vCPUs (Intel Xeon), summing to 4.0 min."]}}